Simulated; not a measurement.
{"formula": "Mg4Sb2O9", "space_group": "P-3c1", "property": "point defect", "of": {"defect": "Al on Mg's site", "site": ["Mg", "4d", "1/3", "2/3", 0.0175]}, "method": {"name": "HSE06 supercell at one k-point, with the atoms held where r²SCAN left them after a search in PBEsol, and corrected for its size", "program": "VASP 6.6.1, with our DFT code for the band gap and the permittivities, and pydefect 0.10.1 for the correction"}, "notes": ["Charges from +1 to −1 were calculated, in a supercell of 120 atoms whose images lie 10.3 Å apart. There, at one mean-value k-point, away from Γ, VASP relaxed eleven defect structures with PBEsol, and then, with r²SCAN, the best at each charge that the defect held. A relaxation stops, often at its first step in the second functional, once it is predicted to gain under 4 meV more in the first or 8 meV in the second, and that gain is counted. One that runs out of steps may have up to 50 meV left. The size correction (after Kumagai and Oba) uses a static permittivity of 8.3 to 11.1 by axis. Of two sites it is on the one that is lowest at a charge of +1, by 0.07 eV in PBEsol. Its other charges were started only there, and on another site its levels may differ.", "Only the nearest neighbours are listed, so longer bonds may be left out.", "The remaining notes are on the crystal's structure and ground state.", "The gap in r²SCAN is typically 20 to 30% too narrow, by our tests."], "caution": "Some of these results are doubtful; see the notes after them.", "values": {"host_band_gap_eV": 4.82, "stable_charges": [1, 0], "further_charges_may_be_stable": true, "transition_levels": [{"charges": "+1/0", "above_valence_band_eV": null, "below_conduction_band_eV": null}]}, "structure": {"cell": {"a": 5.169, "c": 13.962}, "sites": [["Mg", "4d", "1/3", "2/3", 0.0175], ["Mg", "4d", "1/3", "2/3", 0.3131], ["Sb", "4c", 0, 0, 0.1441], ["O", "6f", 0.2864, 0, 0.25], ["O", "12g", 0.0288, 0.3525, 0.9144]], "relaxed_in": "r²SCAN", "starting_structure": "a calculated one from the Alexandria database"}, "ground_state": {"method": "r²SCAN", "program": "our DFT code", "energy_above_hull_meV_per_atom": 0, "magnetic_order": "none"}, "notes_on_the_results": {"notes": ["VASP then ran HSE06 on two of the defect's structures and on the perfect cell, with the atoms held. Those are the states that were stable in r²SCAN or might become so, and the hybrid hasn't tested any other charge. The valence-band top is the perfect cell's highest level, moved by r²SCAN's step from its k-point to the true top, and the gap of 4.8 eV is HSE06's by our DFT code. These values leave out spin–orbit coupling, which hardly changes the ground state's gap.", "As the Fermi level rises through the gap, the defect's charge goes from +1 to 0. (+1/0) isn't settled: at a charge of 0, the study in r²SCAN, with self-interaction taken out, traps its electron, and the hybrid binds it less than that study does, and by under 0.6 eV if at all, on a structure from that study. It isn't known whether the defect can turn negative.", "Counting from the valence-band top, the study from r²SCAN's energies, in the same gap, has (+1/0) at 4.13 eV. That study's energy at a charge of 0 isn't plain r²SCAN's, whose self-interaction tends to spread a carrier. The trapped electron's energy is taken from its orbital, as calculated in the same structure without that carrier. Not all of that study's levels are settled.", "At a charge of +1, it has 6 O at 1.94 to 2.01 Å, where Mg had 6 O at 2.06 to 2.15 Å.", "With self-interaction taken out, the study in r²SCAN traps an electron 0.69 eV from the conduction-band bottom, at a charge of 0. Methods can differ by half an eV or more on such a carrier, even on one structure.", "At a charge of −1 the extra electrons spread widely from each of the search's usual starting structures that settled in PBEsol, whose conduction band lies too low. So four distorted starting structures were relaxed again at a k-point where that band lies 0.70 eV higher. The lowest structure that kept those electrons localised gave no such state back at the usual k-point, with its atoms held. A DX centre isn't ruled out.", "These further numbers aren't settled. A state at a charge of 0 isn't counted, since a carrier is bound less than in r²SCAN with its self-interaction taken out. If it is counted, then by HSE06's own states, at +1 and 0, (+1/0) lies 0.01 eV inside the conduction band.", "No starting structure put a second electron into the first one's distortion, so a state with two may lie lower than any here, which would deepen its level or add one.", "HSE06 often makes so wide a gap too narrow, by a few tenths of an eV or, in the widest, by over 2 eV, so levels may lie further from one edge or both than is given, and one just inside the true gap may be missed."], "on_the_method": {"known_error": "Twenty donors' levels were 0.13 eV from measured ones on average, but the eight deeper than 0.1 eV were 0.3 off and the worst 1.2."}}, "run_times": {"this_property": ["Our DFT code, HSE06 single point (30 atoms, 36 k-points): 46 s on 16 vCPUs (AMD EPYC).", "Our DFT code, r²SCAN single point with band energies (30 atoms, 72 k-points, bands at 4 k-points): 16 s on 4 vCPUs (AMD EPYC).", "Our DFT code, r²SCAN DFPT Γ-point phonons, permittivity and Born charges with their ground state (30 atoms, 36 k-points, further k-points of its own for the field's response): 64 s on 16 vCPUs (AMD EPYC).", "pydefect, finite-size charge corrections, 16 runs: 2 to 5 s each on 4 vCPUs, summing to 56 s.", "Its runs, timed or not, include those on the perfect crystal, and the semilocal search for the defect's structures."]}}